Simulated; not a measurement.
{"formula": "Mg10Si3O14(OH)4", "space_group": "Pnnm", "property": "relaxed structure and ground state", "method": {"name": "PBE0", "program": "dft", "in_general": "The crystal is relaxed with density functional theory in a plane-wave PAW code, using PBE0, a hybrid functional with a quarter of exact exchange, with spin. DFT starts from a learned potential's guess (PET-MAD or PET-OMat) where that lies near the starting structure, and from the starting structure too where the guess goes far. A few collinear magnetic orders are tried wherever a moment survives, and the relaxation keeps the starting symmetry unless such an order lowers it. All this is at 0 K, for perfectly ordered crystals, without zero-point energy, spin–orbit coupling, a Hubbard U or long-range dispersion forces. Here r²SCAN relaxes each crystal first and searches its magnetic orders. PBE0 then relaxes it again on a coarser k-mesh, and its energy is corrected to the usual mesh by the change that r²SCAN shows between the two. In HSE06, where we tested it, that leaves an error of about 2 meV per atom in an insulator, and up to 20 in a metal. Where both functionals give a crystal no moments and a gap of over 0.15 eV, and r²SCAN shows that the coarser mesh displaces its structure, that is corrected in the same way."}, "values": {"volume_Å3_per_atom": 8.88, "density_g_per_cm3": 3.31, "formation_energy_eV_per_atom": -2.582, "band_gap_eV": 7.86, "least_direct_gap_eV": 7.86, "magnetic_order": "none"}, "structure": {"cell": {"a": 5.099, "b": 13.975, "c": 8.72}, "sites": [["Mg", "4e", 0, 0, 0.3415], ["Mg", "4f", 0, 0.5, 0.3217], ["Mg", "4g", 0.3313, 0.174, 0], ["Mg", "8h", 0.1575, 0.8234, 0.1761], ["H", "8h", 0.0794, 0.1915, 0.3977], ["Si", "2a", 0, 0, 0], ["Si", "4g", 0.0147, 0.3765, 0], ["O", "4g", 0.008, 0.2588, 0], ["O", "4g", 0.2924, 0.586, 0], ["O", "4g", 0.3032, 0.9213, 0], ["O", "8h", 0.0189, 0.2473, 0.3416], ["O", "8h", 0.1444, 0.0731, 0.1448], ["O", "8h", 0.1681, 0.4137, 0.1563]], "relaxed_in": "PBE0", "starting_structure": "a published one from the Crystallography Open Database, whose coordinates are uncertain", "before_relaxation": {"space_group": "Pnn2", "cell": {"a": 5.109, "b": 14.024, "c": 8.733}, "sites": [["Mg", "2a", 0, 0, 0], ["Mg", "2a", 0, 0, 0.317], ["Mg", "2b", 0, 0.5, 0.3339], ["Mg", "2b", 0, 0.5, 0.9755], ["Mg", "4c", 0.1539, 0.176, 0.8383], ["Mg", "4c", 0.1642, 0.1775, 0.4873], ["Mg", "4c", 0.1721, 0.3269, 0.1572], ["H", "4c", 0.1, 0.8, 0.0625], ["H", "4c", 0.18, 0.73, 0.2125], ["Si", "2a", 0, 0, 0.6548], ["Si", "4c", 0.0141, 0.6234, 0.6574], ["O", "4c", 0.0048, 0.7402, 0.6555], ["O", "4c", 0.012, 0.7552, 0.0005], ["O", "4c", 0.022, 0.7505, 0.3174], ["O", "4c", 0.144, 0.924, 0.5094], ["O", "4c", 0.147, 0.9298, 0.8006], ["O", "4c", 0.153, 0.5855, 0.5026], ["O", "4c", 0.185, 0.5889, 0.8146], ["O", "4c", 0.1931, 0.5783, 0.1575], ["O", "4c", 0.2088, 0.9153, 0.1689]]}}, "measured": ["Measured at an unlisted temperature: a = 5.089 Å, b = 13.968 Å and c = 8.696 Å (Pacalo and Parise, American Mineralogist 77, 681, 1992; COD 9001445). That crystal was made under high pressure. The relaxed volume is 0.5% larger. In the measured cell, the relaxed fractional coordinates put every atom within 0.10 Å of its measured place.", "The calculation began from the structure of COD 9007379 (Koch-Müller et al., Physics and Chemistry of Minerals, 2005)."], "notes_on_the_results": {"notes": ["Relaxed Mg₁₀Si₃O₁₄(OH)₄: space group Pnnm, 70 atoms in the primitive cell, 8.88 Å³ per atom, 3.31 g/cm³", "The crystal began in space group Pnn2 with 70 atoms in the primitive cell, and ended within 0.03 Å of this higher symmetry.", "Neighbours: Mg1, Mg2 and Mg3 have 6 O at 2.01 to 2.29 Å [MgO₆ octahedron, uneven bonds, angles 73 to 100°]. Mg4 has 6 O at 1.97 to 2.19 Å [MgO₆ octahedron, uneven bonds, angles 74 to 100°]. H has 1 O at 0.97 Å, and faces 1 O at 1.84 Å (O–H···O 178°). Si1 has 6 O (4 at 1.78 and 2 at 1.90 Å) [SiO₆ octahedron]. Si2 has 4 O (1 at 1.64, 1 at 1.65 and 2 at 1.66 Å) [SiO₄ tetrahedron]. O1 and O6 have 1 Si at 1.64 to 1.66 Å and 3 Mg at 2.03 to 2.13 Å. O2 has 1 Si at 1.65 Å and 2 Mg at 2.12 Å. O3 has 1 Si at 1.90 Å and 5 Mg (2 at 2.15, 2 at 2.19 and 1 at 2.29 Å). O4 has 1 H at 0.97 Å and 3 Mg (2 at 1.97 and 1 at 2.01 Å). O5 has 1 Si at 1.78 Å and 4 Mg (1 at 2.10, 1 at 2.12 and 2 at 2.13 Å). The shortest Mg–Mg distance is 2.76 Å, Mg–Si 2.96 Å and Si–Si 3.46 Å.", "DFT ends in this structure both from the starting structure and from a learned potential's guess. Those two relaxations were in r²SCAN, from whose result PBE0 went on.", "Formation energy: −2.582 eV per atom, from hcp Mg (space group P6_3/mmc), H₂ molecules, Si (space group Fd-3m) and O₂ molecules.", "Magnetism: no moments.", "r²SCAN had relaxed the crystal to 8.88 Å³ per atom.", "The first relaxation, in r²SCAN, raised the starting structure's symmetry, so PBE0 began with the higher symmetry.", "Band gap (PBE0): 7.86 eV, direct, at Γ. On this structure r²SCAN's gap is 6.08 eV, and direct."]}, "run_times": {"this_calculation": ["The learned potential PET-MAD, first guess at the structure, which DFT may not use (70 atoms): 20 s on 4 vCPUs (AMD EPYC).", "r²SCAN single point, 4 runs (70 atoms): from 24 s (16 k-points, spin-polarised) to 43 s (60 k-points) on 16 vCPUs (AMD EPYC), summing to 2.0 min.", "r²SCAN single point (70 atoms, 6 k-points): 19 s on 4 vCPUs (AMD EPYC).", "r²SCAN relaxation, 2 runs (70 atoms): 39 s (12 k-points, 10 steps) and 45 s (16 k-points, 7 steps) on 16 vCPUs (Intel Xeon).", "PBE0 relaxation (70 atoms, 6 k-points, 4 steps): 83 s on 16 vCPUs (AMD EPYC).", "r²SCAN single point with band energies, 2 runs (70 atoms, 16 k-points): 10 s (bands at 5 k-points) and 28 s (bands at 46 k-points) on 16 vCPUs (AMD EPYC).", "PBE0 single point with band energies (70 atoms, 18 k-points, bands at 2 k-points): 36 s on 32 vCPUs (AMD EPYC).", "Together these used 1.8 vCPU-hours."]}}